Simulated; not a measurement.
{"formula": "YHfAu4", "space_group": "P4/mmm", "property": "Mössbauer parameters", "of": {"nucleus": "197Au"}, "method": {"name": "r²SCAN", "program": "dft", "known_error": "Those of linear gold(I) were 11 to 38% too small, and those of square-planar gold(III) up to 1.9 mm/s off, most of all where the measured one is near zero."}, "notes": ["Spin–orbit coupling is left out, which can move the gradients at and beside Hf and Au. In our tests it moved some heavy elements' by next to nothing, and Bi's in Bi₂Se₃ by over half.", "The line was fitted to shifts from −1.47 to +2.45 mm/s, so one outside that range may be further off."], "structure": {"cell": {"a": 3.623, "c": 8.908}, "sites": [["Y", "1a", 0, 0, 0], ["Hf", "1d", 0.5, 0.5, 0.5], ["Au", "2g", 0, 0, 0.341], ["Au", "2h", 0.5, 0.5, 0.1762]], "relaxed_in": "r²SCAN", "starting_structure": "a calculated one from the Open Quantum Materials Database"}, "values": {"sites": {"Au1": {"isomer_shift_mm_per_s": null, "quadrupole_splitting_mm_per_s": -0.83, "Vzz_1e21_V_per_m2": -7.79, "asymmetry": 0, "Vzz_axis": "along c (along its bonds to Au and Y)"}, "Au2": {"isomer_shift_mm_per_s": null, "quadrupole_splitting_mm_per_s": -1.28, "Vzz_1e21_V_per_m2": -12.1, "asymmetry": 0, "Vzz_axis": "along c (along its bonds to Au and Hf)"}}}, "ground_state": {"method": "r²SCAN", "program": "dft", "energy_above_hull_meV_per_atom": 3, "magnetic_order": "none"}, "notes_on_the_results": {"notes": ["The parameters are for atoms at rest. Velocities are for the γ ray of 77.3 keV. The splitting has the sign of eQVzz, for the ground level's tabulated quadrupole moment Q of +547 mb (Stone, IAEA, INDC(NDS)-0833, 2021). A site's number counts its element's sites in the structure's order.", "At Au1 the isomer shift comes out as +3.91 mm/s.", "At Au2 the isomer shift comes out as +4.46 mm/s.", "By Löwdin's projections in the DFT code, Au1's d orbitals hold 9.57 electrons, and dxy + dx²−y² − (dxz + dyz)/2 − dz² is +0.01, with z along the axis of Vzz; Au2's d orbitals hold 9.60 electrons, and dxy + dx²−y² − (dxz + dyz)/2 − dz² is +0.05, with z along the axis of Vzz. These counts move charge from anions to cations, so they compare only between sites with like neighbours, and to about 0.03 electron. A positive imbalance makes Vzz more positive, but uneven p orbitals, which aren't counted, often outweigh it.", "The isomer shift is against a source in Pt, from the density at the nucleus by a straight line that is fitted to the measured shifts of 12 sites. It misses those by nearly a fifth of their range, so the shift isn't given as a value."]}, "run_times": {"this_property": ["r²SCAN single point with electric field gradients (6 atoms, 3,380 k-points): 62 s on 4 vCPUs (Intel Xeon).", "r²SCAN single point with electric field gradients on a coarser k-mesh as a check (6 atoms, 1,620 k-points): 58 s on 4 vCPUs (Intel Xeon).", "r²SCAN single point (6 atoms, 768 k-points): 21 s on 4 vCPUs (AMD EPYC).", "Together these used 9.4 vCPU-minutes."]}}